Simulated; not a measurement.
{"material": "amorphous BeO on monolayer MoTe₂", "family": "amorphous insulators on monolayer channels", "design": {"channel": "MoTe2", "host": "Be", "guest": null, "share": 0.2, "nitrogen": 0}, "what": "one periodic stack of amorphous BeO and monolayer MoTe₂, with two interfaces", "formula": "Be104Mo12H8O108Te24", "method": "A stack is periodic, with one perfect trigonal prismatic sheet of 12 formula units between the two faces of a film of the insulator. The film was melted and quenched alone by the learned potential PET-MAD, with every mass set to 25 u, and four hydrogens on each face, which extra anions balance (two H₂O in an oxide). Restraints kept it within 21 Å, the anions apart, and each hydrogen on an anion near its face. That potential, with D3's dispersion, laid the sheet on the film and set the stack's height. Then r²SCAN+rVV10 relaxed its atoms for up to about eight steps at Γ, and r²SCAN at one other k-point lined up the sheet and the film's middle by the potentials at their atoms. The insulator's edges are medians over 6 cells of the glass alone, which PET-MAD quenched and r²SCAN relaxed. They are from PBE0 with 1/ε∞ of exact exchange, in one snapshot of PET-MAD's zero-point and 300 K vibrations. The sheet is cut from the 2H crystal, as r²SCAN+rVV10 relaxes that. Its edges are the free sheet's in HSE06, each moved as spin–orbit coupling moves r²SCAN's. The code is our DFT code, but for the crystal, the spin–orbit shifts and the glass's ε∞, which are VASP's.", "check_against_measurements": {"summary": "This method failed its check, against 20 barriers for holes by photoemission on MoS₂ and WS₂ of one or more layers. A change of insulator was 1.31 eV off (root mean square), where 0.5 was allowed and predicting no change gives 1.28. The values were 1.0 eV off, and the worst, one each of TiO₂ and ZnO, 2.5 eV. Three changes of channel on silica were 0.95 eV off, against 0.57. Six conduction edges by internal photoemission were from 0.4 eV too low to 1.4 eV too high. These figures are from before hydrogen was tethered to the anions in the melt. The channel's gap, which the barrier for electrons subtracts, is unchecked, as are the density, the permittivity and the bonds.", "properties": {}}, "caveats": ["The barriers rest on the dipoles of the film's faces, which the potential and the assumed amount of hydrogen set, and the standard errors leave that out. The potential feels no long-range field, and nothing keeps a film unpolarised. So a stack's barriers are for the film's middle, between faces whose own can differ by 2 eV. An insulator that is grown on a sheet may meet it quite differently, and its screening of the sheet's gap isn't included.", "A stack has a gap if r²SCAN gives it over 0.3 eV at its one k-point. The others are averaged in, and the mean is unsound if they are the majority.", "By our own rule, a cell is partly crystallised if its cations' strongest Bragg peak is over half a perfect crystal's. Glassy ones have 0.15 to 0.4 of it, and some lie between.", "The hybrid's gaps of these glasses can miss those of real films by about 2 eV either way. Silica's is 9.9 eV against a measured 8.9 (Afanas'ev and Stesmans, 2000).", "The quick quench leaves defects in some films, such as molecules of water, or silicon with under four anions."], "this_stack": {"electron_barrier_ev": 4.398, "hole_barrier_ev": 2.564, "r2scan_gap_at_one_k_point_ev": 1.322}, "mean_of_all_stacks": {"electron_barrier_ev": 3.506, "hole_barrier_ev": 3.456, "percent_with_a_gap": 100.0}, "partly_crystallised": false, "strongest_bragg_peak_of_the_cations": 0.159, "closest_pair_across_without_hydrogen": {"atoms": "Te–Be", "angstrom": 2.89}, "hydrogens_on_no_anion": 0, "oxygens_with_two_or_more_hydrogens": 0, "quench_ps": 15.3, "structure_from_learned_potential": {"lattice_angstrom": [[12.271, 0.0, 0.0], [-6.135, 10.627, 0.0], [0.0, 0.0, 25.608]], "sites_fractional": [["Mo", 0.1904, 0.6827, 0.0632], ["Te", 0.8558, 0.3478, 0.9926], ["Te", 0.8571, 0.3511, 0.1327], ["Mo", 0.3556, 0.0161, 0.0643], ["Te", 0.0247, 0.6835, 0.9922], ["Te", 0.0228, 0.6817, 0.1319], ["Mo", 0.1899, 0.1828, 0.0635], ["Te", 0.8572, 0.8511, 0.9916], ["Te", 0.8568, 0.8504, 0.1324], ["Mo", 0.3564, 0.5162, 0.0632], ["Te", 0.023, 0.1824, 0.9932], ["Te", 0.0226, 0.1834, 0.133], ["Mo", 0.5236, 0.8511, 0.0645], ["Te", 0.1901, 0.516, 0.9928], ["Te", 0.1892, 0.5157, 0.1333], ["Mo", 0.5223, 0.3504, 0.063], ["Te", 0.1902, 0.0161, 0.9933], ["Te", 0.188, 0.0152, 0.1335], ["Mo", 0.6902, 0.6855, 0.0617], ["Te", 0.3549, 0.3487, 0.9927], ["Te", 0.3564, 0.3498, 0.1335], ["Mo", 0.8559, 0.0162, 0.0631], ["Te", 0.5214, 0.685, 0.9932], ["Te", 0.5232, 0.6828, 0.1331], ["Mo", 0.6907, 0.1834, 0.0641], ["Te", 0.3576, 0.8503, 0.9945], ["Te", 0.3555, 0.8492, 0.1343], ["Mo", 0.8563, 0.5162, 0.0614], ["Te", 0.5243, 0.182, 0.9952], ["Te", 0.5228, 0.1844, 0.1338], ["Mo", 0.0226, 0.8495, 0.0624], ["Te", 0.6881, 0.5165, 0.9917], ["Te", 0.691, 0.5191, 0.1305], ["Mo", 0.023, 0.3499, 0.0629], ["Te", 0.689, 0.0161, 0.9936], ["Te", 0.6907, 0.0176, 0.1345], ["O", 0.8869, 0.4467, 0.5405], ["O", 0.6181, 0.0749, 0.427], ["O", 0.6366, 0.2034, 0.2635], ["O", 0.8913, 0.6853, 0.2479], ["Be", 0.7569, 0.1418, 0.4115], ["O", 0.7141, 0.7354, 0.254], ["O", 0.1311, 0.3178, 0.6329], ["Be", 0.8293, 0.604, 0.3723], ["Be", 0.2486, 0.4836, 0.4063], ["O", 0.2942, 0.0074, 0.6533], ["Be", 0.9308, 0.0473, 0.4169], ["O", 0.1078, 0.7759, 0.8049], ["Be", 0.0158, 0.5689, 0.6965], ["Be", 0.098, 0.2623, 0.3672], ["Be", 0.2304, 0.6531, 0.7475], ["O", 0.0664, 0.5043, 0.6532], ["Be", 0.3165, 0.1862, 0.8415], ["Be", 0.3574, 0.2814, 0.5755], ["Be", 0.3523, 0.0271, 0.853], ["O", 0.8531, 0.0732, 0.6525], ["O", 0.2324, 0.0655, 0.4098], ["O", 0.8155, 0.8643, 0.5028], ["Be", 0.5925, 0.4551, 0.7437], ["Be", 0.3854, 0.9802, 0.6846], ["Be", 0.6355, 0.622, 0.4783], ["O", 0.8585, 0.8958, 0.6963], ["O", 0.5854, 0.4953, 0.7993], ["O", 0.5451, 0.5301, 0.308], ["Be", 0.8501, 0.3654, 0.4833], ["Be", 0.3581, 0.6327, 0.3472], ["O", 0.2944, 0.8795, 0.8692], ["Be", 0.7697, 0.5386, 0.6729], ["O", 0.4502, 0.7787, 0.386], ["Be", 0.8451, 0.1073, 0.5914], ["Be", 0.8571, 0.79, 0.2649], ["O", 0.6247, 0.8457, 0.6785], ["Be", 0.1124, 0.9306, 0.7959], ["O", 0.4082, 0.3478, 0.3776], ["Be", 0.2888, 0.2768, 0.7645], ["O", 0.3726, 0.1479, 0.8881], ["Be", 0.3623, 0.9131, 0.5029], ["O", 0.6455, 0.6584, 0.5362], ["Be", 0.5473, 0.5571, 0.5722], ["O", 0.9663, 0.8634, 0.8141], ["Be", 0.5099, 0.6982, 0.4077], ["Be", 0.6028, 0.9224, 0.5551], ["Be", 0.4172, 0.805, 0.6273], ["O", 0.0639, 0.3699, 0.5388], ["O", 0.2423, 0.3019, 0.553], ["Be", 0.0906, 0.4653, 0.3365], ["O", 0.991, 0.0972, 0.738], ["O", 0.9814, 0.4261, 0.4524], ["O", 0.4498, 0.9064, 0.6679], ["Be", 0.9262, 0.337, 0.5567], ["Be", 0.0118, 0.0561, 0.5213], ["O", 0.4715, 0.2792, 0.2966], ["Be", 0.3482, 0.4277, 0.5257], ["O", 0.5384, 0.7608, 0.8264], ["O", 0.0288, 0.3167, 0.3341], ["Be", 0.8888, 0.2124, 0.3355], ["Be", 0.0577, 0.2399, 0.7338], ["O", 0.708, 0.4361, 0.7273], ["O", 0.7376, 0.36, 0.4426], ["Be", 0.7167, 0.3451, 0.2548], ["Be", 0.3516, 0.1334, 0.6235], ["Be", 0.4411, 0.4637, 0.8217], ["O", 0.8156, 0.2334, 0.5105], ["Be", 0.5872, 0.2697, 0.4409], ["O", 0.6562, 0.811, 0.3396], ["Be", 0.1845, 0.2234, 0.6381], ["Be", 0.1092, 0.9126, 0.5054], ["Be", 0.1233, 0.0822, 0.4142], ["O", 0.6334, 0.7288, 0.4377], ["Be", 0.828, 0.8374, 0.823], ["Be", 0.4244, 0.2883, 0.6865], ["Be", 0.0598, 0.6657, 0.3634], ["O", 0.3618, 0.5721, 0.5354], ["Be", 0.4985, 0.1716, 0.5357], ["O", 0.9285, 0.1079, 0.542], ["Be", 0.5618, 0.5549, 0.668], ["Be", 0.3037, 0.0662, 0.7525], ["O", 0.5138, 0.611, 0.6228], ["Be", 0.9494, 0.0248, 0.3249], ["Be", 0.1338, 0.7944, 0.7436], ["Be", 0.7168, 0.5967, 0.8175], ["Be", 0.8878, 0.3439, 0.7255], ["O", 0.0355, 0.5543, 0.3278], ["O", 0.1477, 0.927, 0.7343], ["Be", 0.3876, 0.8336, 0.4206], ["O", 0.4363, 0.0386, 0.2853], ["O", 0.9215, 0.6222, 0.6806], ["Be", 0.7649, 0.9284, 0.6603], ["O", 0.0749, 0.9846, 0.546], ["O", 0.8447, 0.6074, 0.8007], ["O", 0.9369, 0.6414, 0.5805], ["Be", 0.8397, 0.5138, 0.7577], ["Be", 0.5275, 0.8248, 0.3293], ["Be", 0.9624, 0.7342, 0.8109], ["Be", 0.0642, 0.9706, 0.6046], ["O", 0.2226, 0.538, 0.3555], ["Be", 0.5986, 0.7667, 0.6262], ["O", 0.9383, 0.4752, 0.7462], ["Be", 0.6167, 0.3065, 0.6146], ["Be", 0.1565, 0.9449, 0.6737], ["Be", 0.9009, 0.4844, 0.3092], ["Be", 0.7301, 0.7811, 0.3862], ["O", 0.9336, 0.8995, 0.3018], ["Be", 0.2783, 0.9854, 0.4316], ["O", 0.477, 0.4195, 0.5571], ["O", 0.0833, 0.0776, 0.6428], ["O", 0.617, 0.9084, 0.4946], ["Be", 0.9103, 0.8144, 0.3535], ["Be", 0.0867, 0.568, 0.4538], ["O", 0.3958, 0.0115, 0.7435], ["O", 0.8603, 0.4471, 0.2524], ["O", 0.7982, 0.242, 0.3667], ["O", 0.4945, 0.0603, 0.8338], ["Be", 0.461, 0.48, 0.357], ["Be", 0.7557, 0.7857, 0.5532], ["Be", 0.656, 0.6726, 0.3109], ["Be", 0.9671, 0.0493, 0.6782], ["Be", 0.1886, 0.7579, 0.4751], ["O", 0.1983, 0.3372, 0.4071], ["O", 0.7618, 0.6857, 0.3525], ["O", 0.7274, 0.7121, 0.848], ["Be", 0.5894, 0.6819, 0.8521], ["Be", 0.7223, 0.1837, 0.5677], ["O", 0.4914, 0.5502, 0.8776], ["O", 0.7275, 0.4446, 0.6233], ["Be", 0.3239, 0.3419, 0.423], ["O", 0.9809, 0.7348, 0.3612], ["O", 0.2335, 0.9061, 0.4886], ["Be", 0.3029, 0.6283, 0.4984], ["Be", 0.5564, 0.4209, 0.2825], ["Be", 0.553, 0.9047, 0.7025], ["O", 0.6251, 0.2276, 0.5711], ["Be", 0.3991, 0.6668, 0.8082], ["Be", 0.5008, 0.3838, 0.4939], ["Be", 0.0565, 0.3739, 0.6587], ["O", 0.536, 0.2519, 0.6667], ["Be", 0.8779, 0.9688, 0.7502], ["Be", 0.1411, 0.3283, 0.5726], ["O", 0.0487, 0.8559, 0.636], ["O", 0.3373, 0.7785, 0.478], ["O", 0.008, 0.8287, 0.4664], ["O", 0.8542, 0.6054, 0.4331], ["O", 0.4948, 0.4363, 0.7014], ["O", 0.5733, 0.9443, 0.7611], ["O", 0.6651, 0.4418, 0.2462], ["O", 0.5098, 0.2587, 0.4867], ["Be", 0.6642, 0.3023, 0.698], ["O", 0.386, 0.3996, 0.4724], ["Be", 0.5768, 0.0628, 0.2837], ["Be", 0.8428, 0.2035, 0.6661], ["Be", 0.2782, 0.4711, 0.7491], ["Be", 0.7189, 0.9559, 0.3181], ["Be", 0.8328, 0.4987, 0.5842], ["O", 0.8638, 0.2535, 0.6063], ["O", 0.3843, 0.165, 0.567], ["O", 0.3122, 0.6695, 0.6226], ["O", 0.153, 0.6982, 0.7156], ["Be", 0.7414, 0.4912, 0.4529], ["Be", 0.211, 0.5881, 0.6623], ["O", 0.7578, 0.251, 0.7007], ["Be", 0.7884, 0.7705, 0.6646], ["O", 0.2546, 0.5621, 0.7167], ["O", 0.2093, 0.5321, 0.4577], ["O", 0.6261, 0.4975, 0.4661], ["O", 0.1122, 0.6914, 0.4202], ["O", 0.3237, 0.2482, 0.6385], ["O", 0.0459, 0.1134, 0.3686], ["Be", 0.0858, 0.4148, 0.4831], ["Be", 0.6927, 0.8485, 0.4779], ["O", 0.6016, 0.9642, 0.3058], ["Be", 0.2273, 0.7743, 0.8267], ["O", 0.9734, 0.2902, 0.7063], ["O", 0.7094, 0.6302, 0.6751], ["O", 0.1998, 0.3247, 0.7449], ["O", 0.3386, 0.2009, 0.735], ["O", 0.8498, 0.104, 0.4364], ["Be", 0.9869, 0.7217, 0.4295], ["Be", 0.5842, 0.011, 0.4806], ["O", 0.4209, 0.5679, 0.3851], ["O", 0.4861, 0.0224, 0.5151], ["O", 0.7776, 0.9143, 0.7938], ["Be", 0.6341, 0.8776, 0.7933], ["Be", 0.4047, 0.6426, 0.5889], ["Be", 0.4932, 0.0033, 0.7772], ["Be", 0.9977, 0.5901, 0.5433], ["Be", 0.9214, 0.8862, 0.4611], ["O", 0.7522, 0.8218, 0.6116], ["O", 0.5157, 0.802, 0.5871], ["O", 0.3766, 0.9517, 0.4063], ["O", 0.5255, 0.2059, 0.3865], ["O", 0.29, 0.7045, 0.8024], ["Be", 0.7804, 0.3551, 0.3839], ["Be", 0.504, 0.1842, 0.2785], ["Be", 0.978, 0.7123, 0.6325], ["O", 0.8508, 0.0701, 0.319], ["O", 0.8695, 0.8893, 0.4006], ["O", 0.1112, 0.6422, 0.5099], ["Be", 0.4517, 0.2611, 0.3576], ["O", 0.2493, 0.0463, 0.8158], ["O", 0.7986, 0.4675, 0.3487], ["O", 0.0245, 0.0491, 0.46], ["Be", 0.8057, 0.5367, 0.2436], ["O", 0.3753, 0.5346, 0.7934], ["O", 0.3424, 0.3112, 0.8222], ["Be", 0.8668, 0.1436, 0.4965], ["O", 0.4213, 0.7112, 0.296], ["Be", 0.5055, 0.0756, 0.401], ["O", 0.6982, 0.046, 0.5777], ["H", 0.9782, 0.7093, 0.2529], ["H", 0.6786, 0.6766, 0.2256], ["H", 0.4348, 0.6786, 0.2644], ["H", 0.3712, 0.9864, 0.3094], ["H", 0.3614, 0.8731, 0.8858], ["H", 0.5339, 0.5193, 0.8994], ["H", 0.5601, 0.1455, 0.8391], ["H", 0.4463, 0.2047, 0.9072]]}, "structure_after_r2scan": {"lattice_angstrom": [[12.271, 0.0, 0.0], [-6.135, 10.627, 0.0], [0.0, 0.0, 25.608]], "sites_fractional": [["Mo", 0.2517, 0.7013, 0.0606], ["Te", 0.9177, 0.3669, 0.9888], ["Te", 0.9187, 0.3678, 0.1306], ["Mo", 0.4147, 0.0331, 0.061], ["Te", 0.0847, 0.702, 0.9903], ["Te", 0.0833, 0.6985, 0.1307], ["Mo", 0.2506, 0.2007, 0.0609], ["Te", 0.9179, 0.8689, 0.9898], ["Te", 0.9156, 0.8687, 0.1315], ["Mo", 0.4157, 0.533, 0.0598], ["Te", 0.0839, 0.2002, 0.9902], ["Te", 0.0837, 0.2022, 0.1305], ["Mo", 0.5845, 0.871, 0.0613], ["Te", 0.251, 0.5353, 0.9892], ["Te", 0.2504, 0.5337, 0.1304], ["Mo", 0.5824, 0.3687, 0.0597], ["Te", 0.2458, 0.0308, 0.9918], ["Te", 0.249, 0.0338, 0.1317], ["Mo", 0.7522, 0.7042, 0.06], ["Te", 0.4148, 0.3663, 0.9898], ["Te", 0.4174, 0.3683, 0.131], ["Mo", 0.9163, 0.0341, 0.0607], ["Te", 0.5842, 0.7045, 0.991], ["Te", 0.5819, 0.7004, 0.1294], ["Mo", 0.7527, 0.2022, 0.0602], ["Te", 0.4184, 0.8688, 0.9912], ["Te", 0.4166, 0.8683, 0.1317], ["Mo", 0.9187, 0.5328, 0.0593], ["Te", 0.5834, 0.2004, 0.9911], ["Te", 0.584, 0.2028, 0.1296], ["Mo", 0.0809, 0.866, 0.0618], ["Te", 0.7509, 0.5359, 0.9895], ["Te", 0.7527, 0.5355, 0.1275], ["Mo", 0.0839, 0.3685, 0.0596], ["Te", 0.7508, 0.0348, 0.9902], ["Te", 0.7513, 0.0367, 0.1316], ["O", 0.8746, 0.4429, 0.5407], ["O", 0.6069, 0.0713, 0.4271], ["O", 0.6208, 0.1987, 0.2642], ["O", 0.883, 0.6804, 0.2467], ["Be", 0.7459, 0.1383, 0.4115], ["O", 0.7082, 0.7341, 0.2539], ["O", 0.1217, 0.3161, 0.6337], ["Be", 0.8166, 0.5987, 0.3718], ["Be", 0.2357, 0.4799, 0.4063], ["O", 0.2829, 0.0031, 0.6539], ["Be", 0.9199, 0.044, 0.4171], ["O", 0.1012, 0.7764, 0.8073], ["Be", 0.0069, 0.5672, 0.6981], ["Be", 0.0869, 0.2583, 0.3669], ["Be", 0.2221, 0.6539, 0.7493], ["O", 0.0576, 0.5026, 0.6549], ["Be", 0.3177, 0.189, 0.842], ["Be", 0.3477, 0.2783, 0.5761], ["Be", 0.3492, 0.0272, 0.8535], ["O", 0.843, 0.0702, 0.6532], ["O", 0.2228, 0.0638, 0.4097], ["O", 0.8041, 0.859, 0.5026], ["Be", 0.5845, 0.4554, 0.7448], ["Be", 0.3763, 0.9775, 0.6849], ["Be", 0.6235, 0.6175, 0.4781], ["O", 0.8494, 0.8933, 0.697], ["O", 0.5792, 0.4998, 0.7998], ["O", 0.5332, 0.5286, 0.3067], ["Be", 0.8382, 0.3604, 0.4832], ["Be", 0.3449, 0.629, 0.3471], ["O", 0.2855, 0.8799, 0.8731], ["Be", 0.7594, 0.5352, 0.6738], ["O", 0.4392, 0.776, 0.3862], ["Be", 0.8346, 0.1038, 0.592], ["Be", 0.8513, 0.7868, 0.2639], ["O", 0.6151, 0.8411, 0.6786], ["Be", 0.1059, 0.9324, 0.798], ["O", 0.4009, 0.348, 0.378], ["Be", 0.2814, 0.2763, 0.7657], ["O", 0.382, 0.1549, 0.8878], ["Be", 0.3504, 0.9097, 0.5043], ["O", 0.634, 0.6542, 0.5362], ["Be", 0.5375, 0.5526, 0.5728], ["O", 0.9599, 0.8648, 0.8158], ["Be", 0.4978, 0.6947, 0.4078], ["Be", 0.5933, 0.9188, 0.5556], ["Be", 0.4083, 0.802, 0.6276], ["O", 0.0533, 0.368, 0.5394], ["O", 0.2314, 0.2982, 0.5537], ["Be", 0.0771, 0.4608, 0.3362], ["O", 0.9838, 0.0959, 0.7383], ["O", 0.97, 0.4219, 0.4522], ["O", 0.4418, 0.9048, 0.6677], ["Be", 0.9149, 0.3332, 0.5573], ["Be", 0.0023, 0.0537, 0.5219], ["O", 0.4595, 0.2772, 0.2968], ["Be", 0.3371, 0.424, 0.5262], ["O", 0.5321, 0.7624, 0.8273], ["O", 0.0175, 0.3124, 0.3337], ["Be", 0.8773, 0.2078, 0.3348], ["Be", 0.0499, 0.2388, 0.7346], ["O", 0.6996, 0.4352, 0.7288], ["O", 0.7264, 0.3554, 0.4422], ["Be", 0.6991, 0.3405, 0.2536], ["Be", 0.3357, 0.1272, 0.6233], ["Be", 0.434, 0.4659, 0.8226], ["O", 0.8037, 0.2287, 0.5108], ["Be", 0.5762, 0.2659, 0.4413], ["O", 0.645, 0.808, 0.3395], ["Be", 0.1747, 0.2209, 0.6377], ["Be", 0.0975, 0.908, 0.5055], ["Be", 0.1127, 0.0792, 0.4143], ["O", 0.6212, 0.7247, 0.4376], ["Be", 0.8216, 0.8386, 0.8245], ["Be", 0.4149, 0.2844, 0.6877], ["Be", 0.0482, 0.6611, 0.3622], ["O", 0.3508, 0.5681, 0.5359], ["Be", 0.4871, 0.1684, 0.5365], ["O", 0.9175, 0.104, 0.5423], ["Be", 0.551, 0.5518, 0.6694], ["Be", 0.295, 0.0636, 0.7533], ["O", 0.5037, 0.6066, 0.6234], ["Be", 0.9386, 0.0203, 0.3248], ["Be", 0.127, 0.7948, 0.746], ["Be", 0.7108, 0.5994, 0.8183], ["Be", 0.8793, 0.3422, 0.7269], ["O", 0.0207, 0.5486, 0.3263], ["O", 0.139, 0.9267, 0.7361], ["Be", 0.3754, 0.83, 0.4208], ["O", 0.421, 0.0337, 0.2879], ["O", 0.9112, 0.6184, 0.6816], ["Be", 0.7554, 0.9252, 0.6608], ["O", 0.0631, 0.9792, 0.5464], ["O", 0.8381, 0.6086, 0.8016], ["O", 0.9246, 0.6382, 0.5809], ["Be", 0.832, 0.514, 0.7586], ["Be", 0.516, 0.8215, 0.3293], ["Be", 0.9556, 0.7349, 0.813], ["Be", 0.0523, 0.9655, 0.6051], ["O", 0.2089, 0.5358, 0.3559], ["Be", 0.5896, 0.7624, 0.6263], ["O", 0.9296, 0.4733, 0.748], ["Be", 0.6065, 0.3021, 0.6166], ["Be", 0.1456, 0.94, 0.675], ["Be", 0.8856, 0.479, 0.3071], ["Be", 0.7189, 0.7775, 0.3861], ["O", 0.9251, 0.8958, 0.3017], ["Be", 0.2673, 0.9822, 0.4317], ["O", 0.467, 0.415, 0.5575], ["O", 0.0729, 0.0747, 0.6424], ["O", 0.6072, 0.9057, 0.495], ["Be", 0.8996, 0.8102, 0.3532], ["Be", 0.0741, 0.5641, 0.4533], ["O", 0.3844, 0.0058, 0.7442], ["O", 0.8432, 0.4402, 0.2505], ["O", 0.7865, 0.2375, 0.3661], ["O", 0.4882, 0.0578, 0.8312], ["Be", 0.4505, 0.4786, 0.3562], ["Be", 0.7466, 0.7805, 0.5532], ["Be", 0.6463, 0.6695, 0.3101], ["Be", 0.958, 0.0472, 0.6785], ["Be", 0.1772, 0.7543, 0.4746], ["O", 0.1885, 0.3344, 0.4063], ["O", 0.7502, 0.6818, 0.3525], ["O", 0.7215, 0.7137, 0.8497], ["Be", 0.5831, 0.6834, 0.8532], ["Be", 0.7099, 0.1792, 0.5687], ["O", 0.4845, 0.5521, 0.8787], ["O", 0.7162, 0.4417, 0.6241], ["Be", 0.3148, 0.3407, 0.423], ["O", 0.9697, 0.7303, 0.3606], ["O", 0.222, 0.9024, 0.4886], ["Be", 0.2923, 0.6245, 0.4986], ["Be", 0.5434, 0.4186, 0.281], ["Be", 0.5452, 0.9026, 0.7021], ["O", 0.6132, 0.2233, 0.5725], ["Be", 0.392, 0.6687, 0.8097], ["Be", 0.4902, 0.3801, 0.4941], ["Be", 0.0471, 0.372, 0.6597], ["O", 0.5276, 0.2491, 0.6691], ["Be", 0.8706, 0.9676, 0.7508], ["Be", 0.1312, 0.327, 0.5732], ["O", 0.0376, 0.8515, 0.6372], ["O", 0.3254, 0.7744, 0.4782], ["O", 0.997, 0.8249, 0.4657], ["O", 0.8439, 0.6, 0.4325], ["O", 0.4841, 0.4333, 0.703], ["O", 0.5683, 0.9439, 0.7603], ["O", 0.6497, 0.439, 0.2435], ["O", 0.4993, 0.2552, 0.4871], ["Be", 0.6548, 0.2996, 0.7004], ["O", 0.3756, 0.398, 0.4728], ["Be", 0.5621, 0.0587, 0.2849], ["Be", 0.8324, 0.2012, 0.667], ["Be", 0.2689, 0.471, 0.7512], ["Be", 0.7075, 0.9522, 0.3175], ["Be", 0.8201, 0.4952, 0.5844], ["O", 0.8532, 0.2505, 0.6071], ["O", 0.3714, 0.1599, 0.5673], ["O", 0.303, 0.666, 0.6239], ["O", 0.1437, 0.6979, 0.7174], ["Be", 0.7312, 0.4872, 0.4532], ["Be", 0.2023, 0.5855, 0.6638], ["O", 0.7494, 0.2495, 0.702], ["Be", 0.7792, 0.7672, 0.6656], ["O", 0.2458, 0.5621, 0.7187], ["O", 0.1981, 0.5284, 0.458], ["O", 0.616, 0.494, 0.4659], ["O", 0.1021, 0.6877, 0.4191], ["O", 0.3139, 0.2451, 0.6393], ["O", 0.0346, 0.1096, 0.3686], ["Be", 0.0745, 0.412, 0.4836], ["Be", 0.681, 0.8434, 0.4784], ["O", 0.5897, 0.9608, 0.3059], ["Be", 0.2205, 0.7753, 0.8297], ["O", 0.9646, 0.2884, 0.7073], ["O", 0.699, 0.6271, 0.6769], ["O", 0.1916, 0.3241, 0.7469], ["O", 0.3277, 0.1973, 0.7363], ["O", 0.8388, 0.1006, 0.4363], ["Be", 0.9755, 0.7175, 0.4289], ["Be", 0.5738, 0.0082, 0.4811], ["O", 0.4092, 0.565, 0.3844], ["O", 0.4753, 0.0191, 0.5153], ["O", 0.7713, 0.9151, 0.7948], ["Be", 0.6276, 0.8773, 0.7933], ["Be", 0.3943, 0.6387, 0.5894], ["Be", 0.487, 0.0014, 0.776], ["Be", 0.9844, 0.5868, 0.5431], ["Be", 0.9101, 0.8825, 0.461], ["O", 0.7435, 0.8176, 0.6118], ["O", 0.5063, 0.798, 0.5873], ["O", 0.3651, 0.9482, 0.406], ["O", 0.515, 0.2029, 0.3866], ["O", 0.2828, 0.7061, 0.8042], ["Be", 0.7673, 0.3501, 0.383], ["Be", 0.4892, 0.1792, 0.2802], ["Be", 0.9672, 0.7077, 0.6333], ["O", 0.84, 0.0657, 0.318], ["O", 0.8583, 0.8857, 0.4004], ["O", 0.0974, 0.6391, 0.5092], ["Be", 0.442, 0.2597, 0.3579], ["O", 0.2447, 0.0461, 0.8181], ["O", 0.7845, 0.4621, 0.3475], ["O", 0.0139, 0.0459, 0.4603], ["Be", 0.792, 0.532, 0.2387], ["O", 0.3663, 0.5356, 0.7952], ["O", 0.3381, 0.3125, 0.8229], ["Be", 0.8547, 0.1385, 0.4968], ["O", 0.4091, 0.7074, 0.2961], ["Be", 0.4944, 0.0721, 0.4008], ["O", 0.6875, 0.0422, 0.5786], ["H", 0.969, 0.7009, 0.2519], ["H", 0.6692, 0.6774, 0.2251], ["H", 0.4238, 0.6728, 0.2652], ["H", 0.3587, 0.984, 0.3136], ["H", 0.3496, 0.8699, 0.8907], ["H", 0.5274, 0.5203, 0.8997], ["H", 0.555, 0.079, 0.8556], ["H", 0.4672, 0.2149, 0.8969]]}, "definitions": "The barrier for holes is the channel's valence edge less the insulator's, and that for electrons is the insulator's conduction edge less the channel's. By our own rule, the glass's valence edge passes over one filled level for every 20 anions, which in oxides usually puts it 0.2 to 0.7 eV under the highest, and with nitrogen can put it further. Its conduction edge passes over up to as many empty levels that are spread over fewer than ten atoms.", "run_times": ["r²SCAN and HSE06 on the channel in our DFT code, 2 runs (3 to 12 atoms): 17 to 235 s each on 16 vCPUs (AMD EPYC, Intel Xeon).", "melt, quench and vibrations of the glass with PET-MAD, 6 runs (152 atoms): 3,662 to 5,825 s each on 4 vCPUs (AMD EPYC).", "r²SCAN relaxation of the glass in our DFT code, 6 runs (152 atoms): 61 to 230 s each on 16 vCPUs (AMD EPYC, Intel Xeon).", "levels of the glass in our DFT code, once with HSE06 and twice with dielectric-dependent PBE0, 6 runs (152 atoms): 126 to 235 s each on 16 vCPUs (AMD EPYC, Intel Xeon).", "melt and quench of the film with PET-MAD, 16 runs (220 atoms): 1,526 to 5,645 s each on 4 vCPUs (AMD EPYC, Intel Xeon).", "relaxation of the sheet on the film with PET-MAD and D3, 16 runs (256 atoms): 835 to 1,435 s each on 4 vCPUs (AMD EPYC).", "r²SCAN+rVV10 relaxation of the stack in our DFT code, 16 runs (256 atoms): 81 to 168 s each on 16 vCPUs (AMD EPYC)."]}